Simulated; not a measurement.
{"subject": "Diffusion of one S adatom on W(211)", "series": ["Adatoms on W(211), in which the adatom changes", "S adatoms on metals' bcc (211) faces, in which the substrate's metal changes"], "substrate": "The cell has W₈₄ and one adatom, in 10.93 × 13.38 Å at 90°, and is 23.1 Å high. It was cut from the bcc crystal (a = 3.154 Å in PBEsol), with close-packed rows along x, and its lowest 36 atoms are held. The clean slab was relaxed in each semilocal method, also from one random shake, which found nothing lower by over 0.02 eV. No other reconstruction was tried, whatever the real face does.", "method": {"PBEsol": "Plane-wave PAW in the DFT code, with a cutoff of 420 eV (the middle of a smooth one), 3 × 3 k-points centred on Γ, Gaussian smearing of 0.15 eV extrapolated to zero, and a dipole correction. Sites and saddles were run without spin, unless a test of each found a lower magnetic state. Each site and saddle is converged to 0.03 eV/Å on DFT's own forces, and each saddle's DFT curvature along its path is negative or nearly zero, unless a doubt says otherwise. Forces had an SCF tolerance of 1e-6 eV an atom, which is looser than the default. Each energy had the default, and the program's search for lower electronic states. In a magnetic slab that search keeps the order of the slab's moments.", "r²SCAN+rVV10": "Converged in the same way at its own lattice constant (+0.2%), with a cutoff of 450 eV. Its points began at PBEsol's, and it had no search of its own for other sites or paths.", "RPBE": "Converged in the same way at its own lattice constant (+1.4%), with a cutoff of 420 eV. PBEsol's points didn't give its barriers, so it had a search of its own, from those paths.", "search": "The learned potential PET-MAD-S v1.6.0, corrected to this case's 25 PBEsol points, proposed the structures. From 9 unlike places it found 3 sites and traced 6 paths between sites. Exchange with the surface's atoms isn't covered. Every energy here is DFT's, but which sites a saddle joins, and the stability of each point in other directions, rest on that corrected potential.", "left_out": "The energies have no zero-point or thermal part, and no spin–orbit coupling. The cell is neutral, and the surface has no defects but those named."}, "known_errors": ["Against 87 measured barriers on flat faces, mostly of metals, r²SCAN+rVV10's median error is 26% (0.08 eV), more often too high than too low, which misses our mark of 20%. Between cases that share an adatom or a substrate and differ by over 0.1 eV, it has the right order in 169 of 186 pairs, with a mean error of 47% of the mean difference. The measurements have errors too, and those of different laboratories sometimes differ severalfold. On the 67 that all three have, the median errors are 25% in r²SCAN+rVV10, 26% in PBEsol and 19% in RPBE.", "Against 26 measured adsorption energies of metal atoms, nearly all on metals, r²SCAN+rVV10's median error is 26% (0.53 eV; always guessing the measured median gives 15%), and it binds too strongly in 21. That misses our mark of 10%.", "A harder search from other starts, begun on another potential, was made for 24 random cases of this sort. It changed none of 31 barriers by over 0.03 eV, and 2 more had a value in only one of the searches. Rearranged structures are only met by chance, and it met one over 0.1 eV below the usual search's lowest in 1 of those cases. In one its lowest site was 1.6 eV (20%) higher.", "In 15 random cases on flat metals, two more layers with a finer k-mesh and more vacuum changed barriers by a mean of 0.01 eV (2% of their mean size) and at most 0.03 eV, and adsorption energies by a mean of 0.04 eV (1% or less of their mean size) and at most 0.14 eV. In 1 case the larger cell gave no barrier. In one more the two cells' lowest sites were unlike structures, 2.8 eV apart.", "In 11 random cases on flat metals, a wider cell changed barriers by a mean of 0.01 eV (3% of their mean size) and at most 0.07 eV, and adsorption energies by a mean of 0.04 eV (1% of their mean size) and at most 0.11 eV. In one more the two cells' lowest sites were unlike structures, 1.1 eV apart."], "meanings": "An adsorption energy is from the clean slab and the free atom, and is negative where the atom binds. A barrier for hopping is the highest saddle on the lowest route that was found from the adatom's lowest site to a copy of it, less that site's energy. A structure counts as rearranged, and not as a site, if an atom of the slab has left its place, or if the adatom lies over 2 Å below where it would touch the slab from above (by covalent radii).", "doubts": ["Some of these results are doubtful; see the notes after them."], "energies_eV": {"barrier for hopping, in the easiest direction": {"PBEsol": 0.263, "r²SCAN+rVV10": 0.3, "RPBE": 0.427}, "barrier for hopping, in any other direction": {"PBEsol": 0.376, "r²SCAN+rVV10": 0.46, "RPBE": 0.519}, "adsorption energy": {"PBEsol": -6.432, "r²SCAN+rVV10": -6.251, "RPBE": -5.616}}, "agreement_between_methods": ["The barrier for hopping spans 0.164 eV among these 3 methods, or 50% of their mean size.", "The adsorption energy spans 0.816 eV among these 3 methods, or 13% of their mean size.", "They agree on the sign of each energy that more than one of them gives."], "rates_per_second": {"about": "At 25, 100, 250 and 400 °C, for crossing one copy of that saddle from the site that its barrier counts from, by transition-state theory with no tunnelling or recrossing. Every method takes PBEsol's prefactors, which treat the adatom alone, on a held slab, as a quantum harmonic oscillator. The prefactors haven't been checked against measurements, and an error of 0.1 eV in a barrier changes a rate 49-fold at 25 °C and 5.6-fold at 400 °C.", "hopping, in the easiest direction": {"prefactor": "7.0e12, 6.9e12, 6.7e12, 6.7e12 (from vibrations of 5.0, 6.6 and 10.0 THz at the site, and 5.7 and 8.8 THz across the saddle)", "PBEsol": "2.5e8, 1.9e9, 2.0e10, 7.2e10", "r²SCAN+rVV10": "6.0e7, 6.1e8, 8.7e9, 3.8e10", "RPBE": "4.3e5, 1.2e7, 5.2e8, 4.2e9", "fastest_over_slowest": "5.9e2, 1.6e2, 38, 17"}, "hopping, in any other direction": {"prefactor": "9.6e12, 9.3e12, 9.1e12, 9.0e12 (from vibrations of 5.0, 6.6 and 10.0 THz at the site, and 4.1 and 9.0 THz across the saddle)", "PBEsol": "4.2e6, 7.8e7, 2.2e9, 1.4e10", "r²SCAN+rVV10": "1.6e5, 5.7e6, 3.4e8, 3.2e9", "RPBE": "1.6e4, 9.1e5, 9.1e7, 1.2e9", "fastest_over_slowest": "2.6e2, 85, 24, 12"}}, "routes_in_PBEsol": {"barrier for hopping, in the easiest direction": "The route runs across the close-packed rows. On the corrected potential the route has 3 moves, of 1.6, 1.6 and 1.6 Å, and advances by (0.0, -4.5) Å.", "barrier for hopping, in any other direction": "The route runs along the close-packed rows. On the corrected potential the route has 2 moves, of 1.9 and 1.4 Å, and advances by (2.7, 0.0) Å."}, "sites_and_saddles_in_PBEsol": {"lowest site": {"nearest_neighbours_A": "1 W at 2.39, 1 W at 2.42, 1 W at 2.55", "height_over_the_clean_slab's_outermost_atom_A": 1.32, "most_displaced_atom_of_the_slab": "W, by 0.10 Å", "adatom's_Bader_charge_e": -0.84, "adatom's_Hirshfeld_moment_muB": 0.0, "change_in_the_work_function_eV": 0.07, "atoms_around_the_adatom_A": "S 0.00 0.00 0.00; W 1.38 -1.46 -1.29; W -1.50 -1.40 -1.30; W 0.31 0.82 -2.39; W -2.47 0.82 -2.43; W 1.29 3.05 -1.31; W -1.46 3.05 -1.31; W 3.04 0.79 -2.43; W -0.63 -1.43 -3.70"}, "saddle of the hop in the easiest direction": {"energy_over_the_lowest_site_eV": 0.263, "nearest_neighbours_A": "2 W at 2.45, 1 W at 2.79, 1 W at 2.91", "height_over_the_clean_slab's_outermost_atom_A": 1.11, "most_displaced_atom_of_the_slab": "W, by 0.10 Å", "adatom's_Bader_charge_e": -0.86, "adatom's_Hirshfeld_moment_muB": 0.0, "change_in_the_work_function_eV": 0.05, "adatom's_rough_share_of_the_motion_along_the_path": 0.95, "atoms_around_the_adatom_A": "S 0.00 0.00 0.00; W -1.02 -1.93 -1.12; W 0.82 0.33 -2.29; W 1.78 -1.86 -1.08; W -0.96 2.52 -1.10; W -1.96 0.31 -2.19; W 1.81 2.56 -1.10; W -0.16 -1.93 -3.51; W 3.54 0.32 -2.22"}, "saddle of the hop in another direction": {"energy_over_the_lowest_site_eV": 0.376, "nearest_neighbours_A": "1 W at 2.44, 2 W at 2.54", "height_over_the_clean_slab's_outermost_atom_A": 1.23, "most_displaced_atom_of_the_slab": "W, by 0.10 Å", "adatom's_Bader_charge_e": -0.84, "adatom's_Hirshfeld_moment_muB": 0.0, "change_in_the_work_function_eV": 0.07, "adatom's_rough_share_of_the_motion_along_the_path": 0.95, "atoms_around_the_adatom_A": "S 0.00 0.00 0.00; W -0.36 0.00 -2.41; W 0.66 2.15 -1.18; W 0.66 -2.15 -1.18; W -2.12 2.22 -1.22; W -2.12 -2.22 -1.22; W 2.41 0.00 -2.38; W -3.10 0.00 -2.34"}, "other site 1": {"energy_over_the_lowest_site_eV": 0.096, "nearest_neighbours_A": "1 W at 2.32, 1 W at 2.35", "height_over_the_clean_slab's_outermost_atom_A": 1.97, "most_displaced_atom_of_the_slab": "W, by 0.10 Å", "adatom's_Bader_charge_e": -0.78, "adatom's_Hirshfeld_moment_muB": 0.0, "change_in_the_work_function_eV": 0.2, "atoms_around_the_adatom_A": "S 0.00 0.00 0.00; W 1.36 0.01 -1.88; W -1.40 0.01 -1.89; W 0.38 -2.21 -3.09; W 0.38 2.23 -3.09; W -0.55 0.01 -4.36"}}, "in_the_other_searches": {"RPBE": {"lowest site": {"nearest_neighbours_A": "1 W at 2.35, 1 W at 2.39", "size_of_the_adatom's_moment_muB": 0.0}, "saddle of the easiest hop": {"nearest_neighbours_A": "1 W at 2.47, 1 W at 2.51, 1 W at 2.89, 1 W at 2.96", "size_of_the_adatom's_moment_muB": 0.0}}}, "clean_surface": {"work_function_eV": {"PBEsol": 4.35, "r²SCAN+rVV10": 4.4, "RPBE": 4.12}, "top_layer's_d_band_centre_from_the_Fermi_level_eV": {"PBEsol": {"W": -0.02}}, "largest_Hirshfeld_moment_of_an_atom_muB": {"PBEsol": 0.0, "r²SCAN+rVV10": 0.44, "RPBE": 0.0}}, "free_atom": {"moment_muB": {"PBEsol": 2.0, "r²SCAN+rVV10": 2.0, "RPBE": 2.0}}, "notes_on_the_results": {"doubts": ["For the saddle of the hop in the easiest direction, saddle of the hop in another direction, other site 1 and clean slab, the program warned in r²SCAN+rVV10 that it couldn't confirm the electronic state as the lowest.", "The clean slab is magnetic in r²SCAN+rVV10 (up to 0.44 μB on an atom), but not in PBEsol and RPBE. That magnetism may be an error of the functional, which its values then carry."]}, "run_times": ["r²SCAN+rVV10 relaxation of a bulk metal in the DFT code (1 atoms): 9 s on 8 vCPUs (AMD EPYC).", "r²SCAN+rVV10 relaxation of a clean slab (84 atoms): 4,214 s on 16 vCPUs (AMD EPYC).", "PBEsol relaxation of a bulk metal in the DFT code (1 atoms): 8 s on 8 vCPUs (AMD EPYC).", "PBEsol relaxation of a clean slab, 2 runs (84 atoms): 179 to 301 s each on 16 vCPUs (AMD EPYC).", "search for sites and paths on the learned potential PET-MAD-S v1.6.0 (85 atoms): 126 s on 8 vCPUs (Intel Xeon).", "PBEsol single points that steer the search in the DFT code, 2 runs (85 atoms): 17 to 22 s each on one H100.", "search for sites and paths on the learned potential PET-MAD-S v1.6.0, corrected to the DFT points so far, 6 runs (85 atoms): 120 to 273 s each on 8 vCPUs (AMD EPYC, Intel Xeon).", "PBEsol points that settle a minimum, and its search for lower states, in the DFT code, 2 runs (85 atoms): 36 to 45 s each on one H100.", "PBEsol points that settle a saddle, and its search for lower states, in the DFT code, 4 runs (85 atoms): 38 to 45 s each on one H100.", "PBEsol single point of a clean slab, with the search for lower states, in the DFT code (84 atoms): 324 s on 16 vCPUs (AMD EPYC).", "PBEsol states of a free atom in the DFT code (1 atoms): 37 s on 8 vCPUs (AMD EPYC).", "PBEsol single points for the adatom's vibrations in the DFT code, 3 runs (85 atoms): 23 to 32 s each on one H100.", "r²SCAN+rVV10 single point of a clean slab, with the search for lower states, in the DFT code (84 atoms): 3,521 s on 16 vCPUs (AMD EPYC).", "r²SCAN+rVV10 states of a free atom in the DFT code (1 atoms): 236 s on 8 vCPUs (AMD EPYC).", "r²SCAN+rVV10 points that settle a minimum, and its search for lower states, in the DFT code, 2 runs (85 atoms): 111 to 116 s each on one H100.", "r²SCAN+rVV10 points that settle a saddle, and its search for lower states, in the DFT code, 3 runs (85 atoms): 124 to 154 s each on one H100.", "RPBE relaxation of a bulk metal in the DFT code (1 atoms): 7 s on 8 vCPUs (AMD EPYC).", "RPBE relaxation of a clean slab, 2 runs (84 atoms): 270 to 388 s each on 16 vCPUs (AMD EPYC).", "RPBE single point of a clean slab, with the search for lower states, in the DFT code (84 atoms): 469 s on 16 vCPUs (AMD EPYC).", "RPBE states of a free atom in the DFT code (1 atoms): 31 s on 8 vCPUs (AMD EPYC).", "RPBE points that settle a minimum, and its search for lower states, in the DFT code, 2 runs (85 atoms): 40 to 59 s each on one H100.", "RPBE points that settle a saddle, and its search for lower states, in the DFT code, 3 runs (85 atoms): 40 to 53 s each on one H100.", "RPBE single points that steer the search in the DFT code (85 atoms): 10 s on one H100."]}